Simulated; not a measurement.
{"formula": "PtSn2", "space_group": "Fm-3m", "property": "plasma frequency and Fermi velocity", "method": {"name": "r²SCAN", "program": "The DFT code and BoltzTraP2 26.3.1", "known_error": "In our tests on 28 metals, its plasma frequencies missed the measured ones by 13% in the median and were mostly too high, most of all in the magnets Fe and FeSn, at 1.7 and 2.6 times the measured."}, "notes": ["BoltzTraP2 interpolated the bands from 256 irreducible k-points. The sums over the Fermi surface are at 300 K, without spin–orbit coupling. The plasma frequency is Drude's, unscreened. All electrons are taken to have one mean free path λ, which isn't calculated. Correlations that make electrons heavier are left out."], "structure": {"cell": {"a": 6.48}, "sites": [["Pt", "4a", 0, 0, 0], ["Sn", "8c", 0.25, 0.25, 0.25]], "relaxed_in": "r²SCAN", "starting_structure": "a measured one from the Crystallography Open Database"}, "values": {"plasma_frequency_eV": 5.94, "rms_fermi_velocity_1e5_m_per_s": 10.1, "resistivity_times_mean_free_path_1e-16_ohm_m2": 14.6}, "ground_state": {"method": "r²SCAN", "program": "dft", "energy_above_hull_meV_per_atom": 0, "magnetic_order": "none"}, "run_times": {"this_property": ["r²SCAN single point with band energies, 5 runs (3 atoms, 9×9×9 k-mesh): from 3 s (bands at 47 k-points) to 6 s (bands at 256 k-points) on 4 vCPUs (AMD EPYC), summing to 24 s.", "BoltzTraP2, band interpolation and Boltzmann transport, 3 runs (3 atoms, 3 bands): from 7 s (47 irreducible k-points) to 8 s (104 irreducible k-points) on 4 vCPUs (AMD EPYC), summing to 22 s.", "Together these used 3.1 vCPU-minutes."]}}